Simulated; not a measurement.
{"material": "amorphous SiO₂/largely crystalline HfO₂ with an oxide layer of 50% Dy and 50% Ta", "family": "dipole layers between amorphous silica and largely crystalline hafnia", "design": {"dopant": "Ta", "codopant": "Dy", "share": 50}, "added_cations_1e14_per_cm2": {"Dy": 3.63, "Ta": 3.63}, "method": "Learned potentials made this structure. NEP89 quenched the two films, and PET-MAD relaxed them, and then, with every mass set to 25 u, melted the middle of the stack at 5000 K, held it at 3200 K for 4.5 ps, cooled it to 1400 K in 9 ps and then to 100 K, and relaxed it. r²SCAN in our DFT code at 500 eV (PAW, Γ point, dipole correction) then relaxed it for up to 12 steps, towards 0.12 eV/Å. Atoms tagged 0 stayed where the potentials put them, and those tagged 2 moved as one body. The undoped stacks' and crystalline oxides' values were calculated beforehand in our DFT code, with the same PAW files. A threshold shift is the vacuum step of a blank, which is the same stack with a layer of HfO₂, less this stack's. The learned potential is poor for open 4f shells, so it melted Y in place of Dy, and only the DFT relaxation tells the two apart. There Dy is trivalent, with its 4f electrons held in the core, so their levels are left out of the gap.", "check_against_measurements": "This method missed its check: for six elements, differences between mean shifts were 0.32 V off, where 0.25 was allowed and predicting no change gives 0.44. That supports a large change's direction, and not its size. The other quantities are unchecked. Measured with Dy alone, in other stacks: about −0.25 V from a 1 nm cap, of which an unknown share reached the interface (Van Elshocht et al., Journal of Vacuum Science and Technology B 27, 209, 2009).", "limits": "There is no silicon channel, gate metal or fixed charge, and the layer was put at the interface by hand. The potentials have no explicit long-range electrostatics. PET-MAD's energies favour large dipoles more than r²SCAN's do, so it probably exaggerates differences between layers. The slab's free faces can set its gap. The melt's height is fixed by an assumed volume for each oxide, which the added thickness mostly repeats.", "note": "This is one small glass. Its step scatters from glass to glass by 0.6 to 1.2 V, depending on the layer, so only the mean of many is a prediction. A state's shares are as our DFT code divides it among the atoms, and another division would give other shares.", "caution": "Some of these results are doubtful; see the notes after them.", "zero_of_the_shifts": "The blank only adds HfO₂ to HfO₂, which should shift nothing, yet its vacuum step lies 0.26 ± 0.05 V from that of the stack with no layer, for an unknown cause. So the zero of these shifts is unsure by about that much, and those from the blank were mostly more negative than the measured ones. This layer's mean shift is negative from the blank and positive from the stack with no layer, so the calculation doesn't show which way it moves a threshold.", "threshold_shift_of_all_cells_V": {"mean": -0.116, "standard_error": 0.074, "cells": 128, "mean_from_the_stack_with_no_layer": 0.149}, "r2SCAN": {"vacuum_step_hafnia_less_silica_eV": -1.488, "slab_gap_eV": 3.619, "highest_filled_state_shares": {"O": 0.95, "Si": 0.03, "Hf": 0.0, "Ta": 0.0, "Dy": 0.02}, "lowest_empty_state_shares": {"O": 0.36, "Si": 0.0, "Hf": 0.08, "Ta": 0.54, "Dy": 0.01}, "threshold_shift_V": 0.093, "largest_force_left_eV_per_angstrom": 0.074, "dopants": {"Dy": {"effective_coordination_number": 5.09, "oxygen_bond_angstrom": 2.242, "share_of_its_oxygens_on_Si": 0.26, "share_of_its_oxygens_on_Hf": 0.47}, "Ta": {"effective_coordination_number": 5.42, "oxygen_bond_angstrom": 1.957, "share_of_its_oxygens_on_Si": 0.19, "share_of_its_oxygens_on_Hf": 0.57}}, "Si_O_Si_bridges": 42, "oxygens_on_one_Si": 12, "O_O_bonds": 0}, "structure_from_the_learned_potentials": {"cell_angstrom": [10.5, 10.5, 30.0], "elements": "O O Si O Si O O O O O Si Si O O O O O O O Si O O Si O O O O O Si O O O O Si O Si O Si O O Si O O O Si O O O Si O Si Si Si Si Si O O O O O O O O O Si Si Si Si O Si O Si O O O Hf O O O O O O O Hf Hf O O O O O Hf Hf O O O O O O Hf Hf O O Hf O Hf O O Hf Hf O Hf Hf O O Hf O Hf O O Hf O O O O O O Hf O Hf O O Hf O O O Hf O Hf Hf O O Hf Hf O O Ta O O O O Dy O O O O Ta O O O O Ta O Dy Dy Ta O O Dy", "tags": "111011001000011111000100110010101011101010011011010000000011000001111111212212121112222111212211112111111221122112221222212122221122111211222112111111111111111111111111", "positions_angstrom": [[1.994, 3.599, 12.065], [0.005, 4.1, 9.917], [1.292, 0.69, 9.483], [2.556, 7.418, 8.903], [2.155, 1.981, 12.031], [4.083, 4.378, 16.657], [2.048, 0.667, 8.076], [3.734, 3.728, 6.143], [1.359, 9.653, 9.992], [0.396, 8.59, 7.859], [4.088, 7.032, 8.553], [5.14, 9.681, 7.024], [4.251, 5.845, 7.465], [2.316, 5.874, 15.052], [4.71, 5.702, 12.441], [7.516, 4.064, 12.723], [0.341, 7.411, 10.338], [0.435, 5.549, 12.107], [7.866, 5.01, 7.754], [4.957, 4.532, 6.827], [5.914, 10.472, 8.225], [8.257, 10.48, 9.426], [1.022, 4.642, 8.716], [4.654, 8.32, 7.763], [8.303, 2.147, 11.028], [6.473, 8.984, 10.445], [7.579, 8.41, 8.054], [7.849, 2.363, 8.493], [7.249, 1.764, 19.805], [9.134, 9.117, 5.982], [2.222, 1.543, 10.491], [1.551, 3.405, 7.805], [7.114, 4.301, 10.111], [1.189, 8.236, 9.207], [5.702, 0.15, 12.414], [0.977, 7.118, 11.805], [6.97, 8.443, 13.065], [7.139, 3.821, 8.573], [4.562, 8.369, 12.019], [9.204, 5.132, 5.611], [1.142, 4.508, 11.059], [6.347, 9.361, 5.948], [3.873, 10.435, 6.351], [2.13, 5.052, 9.854], [6.003, 9.112, 12.003], [7.524, 7.031, 5.867], [2.554, 6.968, 11.674], [3.506, 1.61, 12.814], [2.306, 0.413, 6.493], [0.767, 1.485, 12.668], [7.704, 5.474, 6.205], [7.001, 9.549, 9.049], [0.225, 5.644, 5.998], [2.143, 3.384, 6.263], [7.676, 8.526, 6.429], [5.615, 3.677, 8.044], [6.231, 4.824, 5.799], [2.024, 1.841, 5.759], [4.714, 6.671, 9.983], [10.328, 1.375, 9.401], [0.423, 7.21, 5.542], [0.58, 5.734, 7.592], [1.295, 9.807, 5.827], [1.266, 4.502, 5.434], [0.193, 8.676, 6.267], [4.176, 6.882, 11.52], [7.153, 3.29, 11.363], [8.716, 1.498, 9.592], [5.688, 2.568, 11.498], [5.15, 1.615, 12.708], [5.701, 2.262, 14.085], [10.111, 0.902, 13.633], [9.195, 6.893, 22.732], [0.187, 2.977, 20.044], [7.445, 9.646, 24.505], [5.698, 8.357, 24.125], [3.403, 10.166, 15.714], [2.2, 4.373, 22.542], [2.277, 7.986, 19.991], [3.949, 1.963, 24.564], [0.45, 5.399, 20.904], [8.397, 1.337, 18.783], [3.901, 5.461, 20.838], [9.201, 3.114, 24.13], [0.447, 0.529, 23.031], [5.703, 4.365, 22.545], [0.451, 1.963, 24.559], [7.652, 8.449, 19.744], [4.109, 10.406, 20.762], [8.603, 4.927, 18.586], [9.196, 8.358, 24.124], [7.106, 6.587, 19.075], [3.942, 9.647, 24.5], [7.446, 7.205, 24.552], [7.083, 0.536, 20.867], [6.116, 10.251, 18.572], [5.321, 7.496, 19.704], [4.742, 7.269, 15.116], [7.447, 5.774, 23.025], [8.038, 9.453, 17.843], [6.265, 9.819, 15.997], [1.982, 3.277, 15.752], [9.324, 3.76, 17.05], [3.706, 2.895, 20.58], [2.269, 9.906, 20.278], [3.944, 7.207, 24.551], [3.947, 4.402, 24.497], [1.97, 3.93, 20.515], [10.434, 1.01, 19.055], [0.443, 9.648, 24.496], [3.945, 5.776, 23.025], [7.501, 3.16, 14.475], [7.542, 5.693, 20.872], [7.451, 1.961, 24.566], [3.948, 0.529, 23.037], [0.449, 4.404, 24.493], [3.502, 6.737, 19.236], [5.701, 9.616, 22.547], [2.198, 6.895, 22.727], [5.701, 3.111, 24.132], [2.2, 1.643, 22.743], [9.862, 9.726, 18.432], [5.697, 6.889, 22.735], [5.946, 2.44, 19.058], [2.194, 9.619, 22.542], [9.199, 4.368, 22.542], [2.2, 3.115, 24.128], [5.7, 1.64, 22.75], [5.911, 9.376, 20.42], [0.606, 0.373, 20.876], [9.198, 1.644, 22.746], [7.449, 0.526, 23.038], [2.37, 4.777, 18.77], [3.995, 8.829, 17.721], [5.694, 4.931, 18.683], [2.196, 8.359, 24.121], [6.243, 4.556, 15.564], [5.362, 3.906, 20.519], [0.446, 5.778, 23.02], [7.452, 4.402, 24.5], [9.191, 9.618, 22.545], [9.214, 4.411, 20.483], [3.098, 8.071, 15.942], [0.448, 7.208, 24.547], [9.594, 9.949, 13.142], [5.67, 3.496, 17.19], [8.751, 9.426, 15.917], [8.891, 1.848, 13.989], [0.418, 0.384, 14.978], [0.281, 5.216, 16.799], [0.085, 5.734, 14.456], [0.045, 2.23, 17.371], [7.468, 2.82, 16.708], [2.817, 6.687, 17.359], [7.565, 3.075, 20.727], [2.147, 4.854, 16.764], [4.653, 1.831, 16.938], [1.9, 0.487, 18.541], [9.116, 4.272, 15.147], [1.118, 8.366, 15.663], [4.881, 10.39, 16.992], [9.091, 7.214, 14.711], [6.955, 7.869, 15.073], [4.422, 5.195, 14.435], [10.085, 8.884, 14.684], [7.458, 7.53, 17.35], [0.572, 7.782, 13.182], [1.849, 1.232, 16.332]]}, "structure_after_r2SCAN": {"cell_angstrom": [10.5, 10.5, 30.0], "elements": "O O Si O Si O O O O O Si Si O O O O O O O Si O O Si O O O O O Si O O O O Si O Si O Si O O Si O O O Si O O O Si O Si Si Si Si Si O O O O O O O O O Si Si Si Si O Si O Si O O O Hf O O O O O O O Hf Hf O O O O O Hf Hf O O O O O O Hf Hf O O Hf O Hf O O Hf Hf O Hf Hf O O Hf O Hf O O Hf O O O O O O Hf O Hf O O Hf O O O Hf O Hf Hf O O Hf Hf O O Ta O O O O Dy O O O O Ta O O O O Ta O Dy Dy Ta O O Dy", "tags": "111011001000011111000100110010101011101010011011010000000011000001111111212212121112222111212211112111111221122112221222212122221122111211222112111111111111111111111111", "positions_angstrom": [[1.81, 3.484, 12.103], [-0.048, 4.109, 9.88], [1.312, 0.683, 9.486], [2.556, 7.418, 8.903], [2.2, 1.903, 12.043], [4.326, 4.211, 16.672], [2.048, 0.667, 8.076], [3.734, 3.728, 6.143], [1.374, 9.649, 9.993], [0.396, 8.59, 7.859], [4.088, 7.032, 8.553], [5.14, 9.681, 7.024], [4.251, 5.845, 7.465], [2.538, 5.644, 15.081], [4.692, 5.539, 12.408], [7.605, 3.987, 12.76], [0.368, 7.412, 10.363], [0.451, 5.526, 12.102], [7.866, 5.01, 7.754], [4.957, 4.532, 6.827], [5.914, 10.472, 8.225], [8.262, 10.482, 9.418], [1.022, 4.642, 8.716], [4.654, 8.32, 7.763], [8.38, 2.144, 11.022], [6.485, 8.985, 10.457], [7.579, 8.41, 8.054], [7.849, 2.363, 8.493], [7.442, 1.576, 19.886], [9.134, 9.117, 5.982], [2.267, 1.52, 10.488], [1.551, 3.405, 7.805], [7.134, 4.281, 10.125], [1.189, 8.236, 9.207], [5.681, 0.064, 12.463], [1.038, 7.073, 11.805], [7.083, 8.419, 13.093], [7.139, 3.821, 8.573], [4.678, 8.216, 12.098], [9.204, 5.132, 5.611], [1.078, 4.442, 11.05], [6.347, 9.361, 5.948], [3.873, 10.435, 6.351], [2.119, 4.99, 9.888], [6.069, 9.042, 12.04], [7.524, 7.031, 5.867], [2.608, 6.935, 11.636], [3.591, 1.672, 12.81], [2.306, 0.413, 6.493], [0.922, 1.207, 12.712], [7.704, 5.474, 6.205], [7.001, 9.549, 9.049], [0.225, 5.644, 5.998], [2.143, 3.384, 6.263], [7.676, 8.526, 6.429], [5.615, 3.677, 8.044], [6.231, 4.824, 5.799], [2.024, 1.841, 5.759], [4.735, 6.649, 9.969], [10.351, 1.369, 9.392], [0.423, 7.21, 5.542], [0.58, 5.734, 7.592], [1.295, 9.807, 5.827], [1.266, 4.502, 5.434], [0.193, 8.676, 6.267], [4.226, 6.778, 11.524], [7.219, 3.264, 11.37], [8.738, 1.495, 9.575], [5.786, 2.497, 11.51], [5.232, 1.568, 12.726], [5.836, 2.196, 14.095], [10.251, 0.711, 13.701], [9.395, 6.702, 22.813], [0.398, 2.802, 20.124], [7.646, 9.454, 24.586], [5.898, 8.165, 24.206], [3.591, 9.99, 15.816], [2.4, 4.182, 22.623], [2.484, 7.79, 20.031], [4.149, 1.772, 24.645], [0.658, 5.214, 20.987], [8.572, 1.112, 18.857], [4.095, 5.294, 20.902], [9.402, 2.923, 24.211], [0.647, 0.338, 23.112], [5.903, 4.173, 22.626], [0.651, 1.772, 24.64], [7.864, 8.274, 19.814], [4.292, 10.198, 20.839], [8.834, 4.763, 18.652], [9.396, 8.166, 24.205], [7.329, 6.423, 19.137], [4.143, 9.456, 24.58], [7.647, 7.014, 24.633], [7.268, 0.351, 20.95], [6.292, 10.064, 18.661], [5.534, 7.314, 19.788], [4.958, 7.093, 15.146], [7.647, 5.582, 23.106], [8.238, 9.288, 17.921], [6.462, 9.681, 16.061], [2.219, 3.032, 15.872], [9.537, 3.611, 17.089], [3.924, 2.735, 20.685], [2.452, 9.703, 20.363], [4.144, 7.016, 24.632], [4.147, 4.211, 24.578], [2.184, 3.767, 20.58], [10.62, 0.829, 19.144], [0.643, 9.457, 24.577], [4.146, 5.585, 23.106], [7.678, 3.041, 14.491], [7.731, 5.499, 20.947], [7.651, 1.77, 24.647], [4.148, 0.338, 23.118], [0.649, 4.212, 24.574], [3.726, 6.566, 19.276], [5.901, 9.424, 22.628], [2.398, 6.704, 22.808], [5.902, 2.92, 24.213], [2.4, 1.452, 22.824], [10.073, 9.548, 18.481], [5.897, 6.698, 22.816], [6.153, 2.284, 19.145], [2.395, 9.428, 22.622], [9.4, 4.177, 22.623], [2.4, 2.924, 24.209], [5.9, 1.449, 22.831], [6.101, 9.184, 20.499], [0.791, 0.182, 20.96], [9.398, 1.452, 22.827], [7.649, 0.335, 23.119], [2.589, 4.569, 18.813], [4.211, 8.625, 17.782], [5.901, 4.774, 18.739], [2.396, 8.168, 24.202], [6.48, 4.424, 15.609], [5.576, 3.748, 20.592], [0.646, 5.587, 23.101], [7.652, 4.21, 24.581], [9.391, 9.427, 22.626], [9.427, 4.23, 20.56], [3.33, 7.89, 16.005], [0.648, 7.016, 24.628], [9.708, 9.76, 13.25], [5.896, 3.342, 17.251], [8.927, 9.229, 15.995], [9.046, 1.696, 14.004], [0.558, 0.215, 15.057], [0.512, 5.022, 16.816], [0.3, 5.574, 14.493], [0.212, 2.053, 17.453], [7.683, 2.674, 16.76], [3.069, 6.48, 17.392], [7.802, 2.877, 20.802], [2.381, 4.649, 16.806], [4.917, 1.663, 17.01], [2.088, 0.308, 18.638], [9.337, 4.093, 15.165], [1.337, 8.163, 15.719], [5.087, 10.224, 17.074], [9.277, 7.034, 14.774], [7.161, 7.768, 15.096], [4.649, 5.039, 14.444], [10.286, 8.7, 14.764], [7.617, 7.368, 17.412], [0.736, 7.686, 13.237], [2.002, 1.005, 16.432]]}, "notes_on_the_results": {"known_limit": "Where our DFT code holds a lanthanide's 4f shell in the core, it uses pslibrary's PAW files with an added f projector. That projector was set by agreement with VASP, so a repeat in VASP isn't wholly independent. "}, "run_times": ["melt and quench of 2 cells with the learned potential PET-MAD, 64 runs (168 atoms): 2,017 to 6,355 s each on 4 vCPUs (AMD EPYC, Intel Xeon).", "r²SCAN relaxation in our DFT code, 128 runs (168 atoms): 111 to 1,017 s each on 16 vCPUs (AMD EPYC, Intel Xeon).", "HSE06 single point in our DFT code, 4 runs (168 atoms): 610 to 1,222 s each on 16 vCPUs (AMD EPYC, Intel Xeon)."]}